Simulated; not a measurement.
{"formula": "KAm2F8", "space_group": "C2/m", "property": "magnetic ground state among collinear orders", "method": {"name": "r²SCAN", "program": "dft", "known_error": "On compounds of Ce, Yb and the actinides in our tests, it told rightly whether a magnet has a net moment or is an antiferromagnet in 29 of 41, and gave moments to 30 of 43 that have no magnetic order."}, "notes": ["The moments are spins alone, and a site's is that within a sphere whose radius is about 0.4 of its atom's shortest bond.", "The values with spin–orbit coupling rest on a further run, with no atom moved and the spins started along c. All the others leave it out.", "The polarisation is averaged over about 0.1 eV.", "Nearly all the compounds of Am from which the hull is built are copies of like elements' compounds, so a missing competing phase is likelier than usual.", "A partly filled 5f shell has several states in r²SCAN, and a calculation can end in one that is up to 0.1 eV per atom above the lowest, with another gap and another ranking of the magnetic orders. In our tests against measurement, r²SCAN bound trivalent americium too weakly, by about 0.8 eV for each Am atom, and tetravalent by 0.4. So it can make americium divalent where it really isn't.", "The moments on americium are the spins alone, without the orbital moment, which opposes the spin and is usually as large or larger. The real moments on americium, and their order, may be quite different, or they may vanish.", "r²SCAN can give a metal moments that are too large, or that the real one lacks, and can choose the wrong order."], "caution": "Some of these results are doubtful; see the notes after them.", "structure": {"cell": {"a": 7.021, "b": 10.853, "c": 4.399, "beta": 98.51}, "sites": [["K", "2a", 0, 0, 0], ["Am", "4h", 0, 0.3254, 0.5], ["F", "4g", 0, 0.2651, 0], ["F", "4i", 0.3906, 0, 0.2338], ["F", "8j", 0.1918, 0.1456, 0.5794]], "relaxed_in": "r²SCAN", "starting_structure": "a guess, made by putting other elements into another crystal's structure, with its cell estimated from like compounds, by learned potentials and a fit to DFT's volumes"}, "values": {"magnetic_order": "ferromagnetic", "kind_of_order_is_decided_in_this_method": false, "net_moment_μB_per_formula_unit": 11.0, "magnetisation_T": 0.77, "site_moments_μB": {"Am": 5.01}, "spin_polarisation_at_fermi_level_percent": 100, "whole_band_gap_of_the_insulating_spin_eV": 5.7, "with_spin_orbit": {"sizes_of_spin_moments_μB": {"Am": 4.82}, "net_spin_moment_μB_per_formula_unit": 10.64}, "without_it_on_the_same_k_points": {"sizes_of_spin_moments_μB": {"Am": 5.01}, "net_spin_moment_μB_per_formula_unit": 11.0}, "list_of_orders": [{"order": "parallel spins", "energy_meV_per_magnetic_atom": 0}, {"order": "spins opposed in half of the Am–Am pairs at 3.87 Å, none at 4.40 Å and none at 7.06 Å", "energy_meV_per_magnetic_atom": 1.6}, {"order": "spins opposed in half of the Am–Am pairs at 3.87 Å, none at 4.40 Å and all at 7.06 Å", "energy_meV_per_magnetic_atom": 1.9}, {"order": "spins opposed in half of the Am–Am pairs at 3.87 Å, half at 4.40 Å and none at 7.06 Å", "energy_meV_per_magnetic_atom": 2.8}, {"order": "spins opposed in none of the Am–Am pairs at 3.87 Å, all at 4.40 Å and none at 7.06 Å", "energy_meV_per_magnetic_atom": 3.1}]}, "ground_state": {"method": "r²SCAN", "program": "dft", "energy_above_hull_meV_per_atom": 0}, "notes_on_the_results": {"notes": ["By their coarse meshes of k-points, the list's energies can be several meV off.", "The magnetic order is undecided, since the lowest states are too close to rank with confidence. One of them has opposed spins and no net moment, and the values are for another. The pairs that F bridges at over 140° are Am–F–Am at 4.40 Å (147°).", "This is the lowest state found from 15 collinear starts. The list's distances and energies, per Am, are from rougher runs with fewer k-points, on the structure relaxed from parallel spins. With the full k-points, and relaxed only where that promised a gain, the best other state of short period (spins opposed in half of the pairs at 3.87 Å, none at 4.40 Å and all at 7.06 Å) lies 1.9 meV per Am higher. An order that turns over less often, as with two layers up and two down, or unevenly, as with one spin in four, lies closer to parallel spins, at +1.6 meV per Am with the full k-points, but isn't counted as the best other state. The list leaves out further states, from +3.9 up.", "The ground state's Fermi level lies about 0.1 eV below a gap of about 0.6 eV, with 1 hole between them for every 11 atoms. It is a half-metal, with its gap in the minority spin. r²SCAN puts the filled 5f levels of americium too high and the empty ones too low, which can close a gap, and then makes its magnetic order and spin polarisation unreliable. Such salts are usually insulators, so the real crystal may well have a gap."]}}